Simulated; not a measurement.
{"formula": "Zr2AsSe2", "space_group": "R-3m", "property": "orbital make-up of the electronic states", "method": {"name": "r²SCAN+rVV10, with Löwdin's projections of the states", "program": "our DFT code", "known_error": "In our tests on 61 crystals, our DFT code and VASP agreed within 0.05 eV on a centre and 1 point on a share nine times in ten, but another choice of orbitals often changes a share by 10 to 60% of itself, and typically moves a centre by 0.1 eV, or by 0.3 for an early metal's d and 0.7 for a metal's p."}, "notes": ["Our DFT code projects the states on free atoms' orbitals, made orthogonal by Löwdin's method, and our own script averages over energy, so counts and shares are approximate.", "A shell's centre is the mean energy of the middle 80% of its filled states, over all its element's atoms, and its marks are the means around their 10% and 90% points. Its count includes its share of the bonds, so a formally empty shell has one too.", "Energies are from the Fermi level, and states are counted down to −17 eV. A shell may have gaps between its marks, so its centre is a mean and needn't be a level. Weight in a distant band can pull a mark far out, and the centre too.", "Densities of states are of both spins, and are converged to about 5%, except beside narrow peaks and in dips. Those at the Fermi level are averaged over about 0.1 eV, so beside a steep edge they take in its tail.", "The rest of the states lies in shells that aren't named, such as most elements' outer s, or in no orbital, as between the atoms. Most metals' empty p shells aren't projected on, so their neighbours' counts and shares take in part of that weight.", "These states are calculated without spin–orbit coupling, which would split Se 4p."], "structure": {"cell": {"a": 3.794, "c": 28.034}, "sites": [["Zr", "6c", 0, 0, 0.3906], ["As", "3a", 0, 0, 0], ["Se", "6c", 0, 0, 0.2201]], "relaxed_in": "r²SCAN+rVV10", "starting_structure": "a calculated one, made by putting other elements into a structure from the Materials Project or the Crystallography Open Database and relaxing it with the learned potential PET-OMat"}, "values": {"filled_shells": {"Zr 4d": {"electrons_per_atom": 2.9, "centre_eV": null, "lower_mark_eV": null, "upper_mark_eV": -1.0}, "As 4s": {"electrons_per_atom": 1.5, "centre_eV": -11.99, "lower_mark_eV": -12.3, "upper_mark_eV": -10.4}, "As 4p": {"electrons_per_atom": 3.8, "centre_eV": -4.06, "lower_mark_eV": -5.5, "upper_mark_eV": -2.0}, "Se 4p": {"electrons_per_atom": 4.5, "centre_eV": -3.2, "lower_mark_eV": -4.7, "upper_mark_eV": -1.8}}, "states_at_the_fermi_level_per_eV_per_atom": 0.35, "mean_states_per_eV_per_atom_in_ranges_from_the_fermi_level": {"−1.5 to 0 eV": 0.2, "−0.3 to 0 eV": 0.29, "0 to 0.3 eV": 0.44, "0 to 1.5 eV": 0.61}, "shares_at_the_fermi_level_percent": {"Zr 4d": 72, "Se 4p": 18, "As 4p": 5, "As 4s": 1, "the rest": 4}, "states_at_the_fermi_level_per_eV_per_atom_of_its_element": {"Zr 4d": 0.62, "As 4s": 0.01, "As 4p": 0.079, "Se 4p": 0.16}}, "ground_state": {"method": "r²SCAN+rVV10", "program": "our DFT code", "energy_above_hull_meV_per_atom": 19, "magnetic_order": "none"}, "notes_on_the_results": {"notes": ["Part of Zr 4d lies far down, among the s bands, which pull its lower mark down to −8.8 eV, and can pull its centre too, which comes out at −3.54 eV, so neither is given as a value.", "Within 1.5 eV of the Fermi level the density of states, per eV and atom and averaged over about 0.1 eV, is highest (1.25) at +1.15 eV. Within 1.5 eV of the Fermi level it is lowest (0.12) at −1.10 eV."]}, "run_times": {"this_property": ["Our DFT code, r²SCAN+rVV10 single point with density of states (5 atoms, 11×11×11 k-mesh, 20×20×20 k-mesh for the density of states): 24 s on 16 vCPUs (AMD EPYC)."]}}